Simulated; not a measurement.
{"formula": "Hf2FeNiBi2", "space_group": "I-42d", "property": "lattice thermal conductivity", "of": {"temperature_K": 600}, "method": {"name": "the phonons' Boltzmann equation with three-phonon, four-phonon and isotope scattering, and wave-like tunnelling between branches, on forces from r²SCAN", "program": "The DFT code, phono3py 4.13 and FourPhonon 1.3, with our own scripts for the force constants", "known_error": "In our test of r²SCAN near 300 K on 44 crystals that are bonded in three dimensions, it lay typically 13% above single crystals' measured values and 50% above polycrystals', and one in ten was off by a factor of 2."}, "notes": ["The crystal is taken as perfectly ordered, and any mixing of its elements on one kind of site, as in a solid solution, would usually lower the conductivity, and greatly if their masses differ widely.", "The conductivity is a mean over directions, for the perfect lattice as it is at 0 K, whether or not that survives to this temperature.", "The force constants were fitted to the forces in 118 randomly displaced supercells, with Born charges found by perturbation theory with r²SCAN.", "The strongest bonds set the cubic forces' share, which says little of a loosely held atom.", "The carriers' medians are weighted by the heat that each mode carries, and that of the free path needn't be the product of the other two. These medians follow whichever modes still carry the heat, so more scattering can raise them.", "Branches are counted from the lowest at each wavevector.", "The phonons' mesh has 810 wavevectors, and a listed mode's share of the heat is that of all its equivalent wavevectors together. The modes nearest Γ also stand for the longer waves that the mesh misses, so their shares, and those of the lowest frequencies, depend on the mesh.", "Tunnelling between branches is in the conductivity, and is left out of the shares of the heat and of the medians.", "Wavevectors q are in the reciprocal axes of the conventional cell.", "The vibrations are calculated without spin–orbit coupling, which can shift them with such heavy atoms.", "The remaining notes are on the crystal's structure and ground state.", "r²SCAN puts the magnetic metals Cr, Fe and Co too low in energy beside many of their compounds, so one that has been made can seem unstable, most of all where that element is among its competing phases."], "caution": "The crystal's structure or ground state is in some doubt; see the notes after the results.", "structure": {"cell": {"a": 6.181, "c": 12.339}, "sites": [["Hf", "8d", 0.2431, 0.25, 0.125], ["Fe", "4a", 0, 0, 0], ["Ni", "4b", 0, 0, 0.5], ["Bi", "8d", 0.7517, 0.25, 0.125]], "relaxed_in": "r²SCAN", "starting_structure": "a calculated one from the Open Quantum Materials Database"}, "values": {"conductivity_W_per_m_K": 7.7, "conductivity_by_axis_W_per_m_K": {"a": 7.7, "b": 7.7, "c": 7.6}, "isotopically_pure_conductivity_W_per_m_K": 7.7, "conductivity_in_100_nm_grains_W_per_m_K": 5.5, "frequency_below_which_heat_is_carried_in_100_nm_grains_cm-1": {"50%": 81, "90%": 129}, "percent_of_heat_by_the_lowest_three_branches_in_100_nm_grains": 43, "lattice_thermal_diffusivity_mm2_per_s": 3.7, "isochoric_heat_capacity_MJ_per_m3_K": 2.08, "heat_carriers": {"median_free_path_nm": 22, "median_speed_km_per_s": 2.1, "median_lifetime_ps": 9.0, "percent_of_heat_capacity_that_carries_half_the_heat": 3.1}, "frequency_below_which_heat_is_carried_cm-1": {"50%": 67, "90%": 122}, "percent_of_heat_by_frequency_cm-1": {"0 to 20": 7, "20 to 40": 21, "40 to 60": 17, "60 to 80": 14, "80 to 100": 21, "100 to 120": 9, "120 to 140": 6, "over 140": 4}, "percent_of_heat_by_branch": {"1": 18, "2": 19, "3": 19, "4": 2, "5": 2, "6": 3, "7 to 36": 38}, "modes_that_carry_the_most_heat": [{"branch": 3, "at": "q = (1/9, 0, 1/5)", "equivalent_wavevectors": 8, "frequency_cm-1": 34, "speed_km_per_s": 4.1, "lifetime_ps": 52, "percent_of_heat": 3.2}, {"branch": 3, "at": "q = (1/9, 0, 0)", "equivalent_wavevectors": 4, "frequency_cm-1": 27, "speed_km_per_s": 4.4, "lifetime_ps": 68, "percent_of_heat": 3.0}, {"branch": 3, "at": "q = (1/9, 1/9, 1/5)", "equivalent_wavevectors": 8, "frequency_cm-1": 41, "speed_km_per_s": 3.9, "lifetime_ps": 33, "percent_of_heat": 1.7}, {"branch": 2, "at": "q = (1/9, 0, 0)", "equivalent_wavevectors": 4, "frequency_cm-1": 13, "speed_km_per_s": 2.1, "lifetime_ps": 160, "percent_of_heat": 1.7}, {"branch": 1, "at": "q = (1/9, 0, 0)", "equivalent_wavevectors": 4, "frequency_cm-1": 13, "speed_km_per_s": 2.1, "lifetime_ps": 160, "percent_of_heat": 1.6}, {"branch": 1, "at": "q = (1/9, 0, 1/5)", "equivalent_wavevectors": 8, "frequency_cm-1": 17, "speed_km_per_s": 2.1, "lifetime_ps": 82, "percent_of_heat": 1.4}, {"branch": 3, "at": "q = (1/9, 1/9, 0)", "equivalent_wavevectors": 4, "frequency_cm-1": 35, "speed_km_per_s": 4.0, "lifetime_ps": 44, "percent_of_heat": 1.4}, {"branch": 3, "at": "q = (0, 0, 1/5)", "equivalent_wavevectors": 2, "frequency_cm-1": 24, "speed_km_per_s": 4.4, "lifetime_ps": 62, "percent_of_heat": 1.2}], "heat_capacity_weighted_anharmonic_linewidth_percent_of_frequency": 1.6, "cubic_forces_at_classical_thermal_displacements_percent_of_harmonic": 18, "four_phonon_percent_of_heat_carrying_phonons_scattering": 8, "tunnelling_percent_of_conductivity": 5}, "ground_state": {"method": "r²SCAN", "program": "dft", "energy_above_hull_meV_per_atom": 69, "magnetic_order": "none"}, "notes_on_the_results": {"notes": ["The conductivity would be 9% higher without four-phonon scattering, and 1% lower in the relaxation-time approximation.", "Our own correction for the longest sound waves, which phono3py's mesh samples poorly, gives 8% of the conductivity.", "The grains' walls are taken to scatter every phonon. The conductivity in grains includes 0.38 W/(m K) of tunnelling, which was calculated again with the walls' scattering added to the modes' widths.", "Tunnelling isn't calculated again for the mean values without four-phonon scattering and with one isotope of each element, but is held at 0.38 W/(m K).", "By the fitted force constants, the lowest optical mode at Γ is 67 cm⁻¹, with 52% of its kinetic energy on Bi and 48% on Hf; and the lowest mode of the waves that double the cell, at the zone-boundary point q = (0, 0, 1), is 52 cm⁻¹, moving the atoms mostly perpendicular to c, with 51% of its kinetic energy on Bi and 40% on Hf. A mode can be low because its atoms are heavy, so these shares needn't show which atom is held most loosely.", "A separate calculation of its harmonic spectrum, by frozen waves, found no imaginary mode at its own wavevectors.", "The remaining notes are on the crystal's structure and ground state.", "Spin–orbit coupling narrows the gap in r²SCAN little, if at all. In our tests on such compounds of Pb, Bi or Po, that gap was typically 20 to 30% narrower than HSE06's, which may itself be too wide."]}, "run_times": {"this_property": ["Drawing of randomly displaced supercells: 1 s on 4 vCPUs (Intel Xeon).", "r²SCAN single point, 112 runs: from 13 s (36 atoms, 12 k-points) to 64 s (60 atoms, 16 k-points) on 16 vCPUs, summing to 53 min.", "r²SCAN single point, 10 runs (36 atoms, 9 k-points): 38 to 43 s each on 4 vCPUs (AMD EPYC), summing to 6.7 min.", "r²SCAN DFPT permittivity and Born charges with their ground state (12 atoms, 5×5×5 k-mesh, further k-points of its own for the field's response): 47 s on 16 vCPUs (AMD EPYC).", "phono3py and FourPhonon, phonon Boltzmann transport with three-phonon scattering and randomly sampled four-phonon processes, after a fit of force constants to given forces (12 atoms, 810 three-phonon q-points): 3.6 min on 16 vCPUs (Intel Xeon).", "Together these used 16 vCPU-hours."]}}